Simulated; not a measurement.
{"formula": "MoO2(NO3)2", "space_group": "P2_1/c", "property": "relaxed structure and formation energy", "method": {"name": "r²SCAN+rVV10", "program": "dft", "known_error": "On crystals of molecules or chains in our tests, it missed measured formation enthalpies by 0.07 eV per atom and volumes by 3% on average. Its competing phases and elements may have used any of our builds. Put on one zero, their energies agreed within 0.13 meV per atom in nine of ten, but about one magnetic run in fifty ended in another state."}, "notes": ["The hull is built from a list of measured and predicted phases of these elements, in the same method. Most of those were relaxed by a learned potential and then loosely by DFT, which in a few left the potential's cell as it was.", "In our tests the cohesive energies of 22 transition metals missed by 0.4 eV per atom on average, and a compound carries its elements' errors in proportion.", "A label such as N1 counts that element's sites, in the structure's order.", "The formation energy is relative to bcc Mo, N₂ molecules and O₂ molecules.", "Our list of phases has no other structure of this formula, so none was compared.", "In a wide-gap oxide of Ti, V, Nb, Ta, Mo or W, the gap in r²SCAN+rVV10 is typically 0 to 15% below the measured edge of absorption, by our tests."], "structure": {"cell": {"a": 8.293, "b": 5.155, "c": 14.61, "beta": 111.8}, "sites": [["Mo", "4e", 0.0618, 0.141, 0.1714], ["N", "4e", 0.2234, 0.6689, 0.9571], ["N", "4e", 0.3541, 0.1283, 0.7736], ["O", "4e", 0.022, 0.6282, 0.733], ["O", "4e", 0.0757, 0.5519, 0.9286], ["O", "4e", 0.1359, 0.0098, 0.0898], ["O", "4e", 0.2092, 0.6103, 0.4113], ["O", "4e", 0.2403, 0.0321, 0.695], ["O", "4e", 0.3037, 0.149, 0.2947], ["O", "4e", 0.3536, 0.5878, 0.0159], ["O", "4e", 0.4872, 0.0265, 0.821]], "relaxed_in": "r²SCAN+rVV10", "before_relaxation": {"source": "a calculated one from the Materials Project", "space_group": "P2_1/c", "cell": {"a": 8.415, "b": 5.234, "c": 14.739, "beta": 112.34}, "sites": [["Mo", "4e", 0.0612, 0.1647, 0.173], ["N", "4e", 0.2187, 0.6401, 0.9573], ["N", "4e", 0.3547, 0.1146, 0.776], ["O", "4e", 0.0188, 0.5993, 0.7329], ["O", "4e", 0.071, 0.5271, 0.9267], ["O", "4e", 0.1321, 0.0347, 0.0922], ["O", "4e", 0.2073, 0.6409, 0.4122], ["O", "4e", 0.2417, 0.0149, 0.6981], ["O", "4e", 0.3016, 0.166, 0.2959], ["O", "4e", 0.3474, 0.5571, 0.0174], ["O", "4e", 0.4897, 0.019, 0.824]]}}, "values": {"formation_energy_eV_per_atom": -0.902, "energy_above_hull_meV_per_atom": 0, "cohesive_energy_eV_per_atom": 4.39, "band_gap_eV": 3.2, "gap_is_direct": true, "least_direct_gap_eV": 3.2, "density_g_per_cm3": 2.89, "volume_Å3_per_atom": 13.18, "magnetic_order": "none", "dimensions_of_bonding": 1, "is_polar": false, "nearest_neighbours_Å": {"N–O": 1.18, "Mo–O": 1.67}, "neighbours": {"Mo": "7 O (2 at 1.67 to 1.75 and 5 at 2.13 to 2.18 Å, the nearest two 104° apart) [distorted MoO₇ pentagonal bipyramid]", "N1 and N2": "3 O at 1.18 to 1.30 Å", "O1": "2 Mo at 1.75 and 2.14 Å (161° apart)", "O2, O4, O5 and O6": "1 N at 1.28 to 1.30 Å and 1 Mo at 2.13 to 2.18 Å (N–O–Mo 94 to 96°)", "O3": "1 Mo at 1.67 Å", "O7 and O8": "1 N at 1.18 to 1.19 Å"}, "shortest_distances_of_other_pairs_Å": {"Mo–Mo": 3.84}, "lowest_mixture_of_other_formulas": [{"formula": "N2O4", "space_group": "Im-3", "share_of_atoms": 0.545, "formation_energy_eV_per_atom": -0.233, "structure_is_from": "the Materials Project"}, {"formula": "MoO3", "space_group": "P2_1/c", "share_of_atoms": 0.364, "formation_energy_eV_per_atom": -2.093, "structure_is_from": "the Materials Project"}, {"formula": "O2", "space_group": "C2/m", "share_of_atoms": 0.091, "formation_energy_eV_per_atom": -0.068, "structure_is_from": "the Materials Project"}], "energy_above_that_mixture_meV_per_atom": -8}, "notes_on_the_results": {"notes": ["DFT reaches this structure both by itself and after a learned potential has taken the relaxation's first steps. No distortion of lower symmetry was looked for, except any that an order of spins or orbitals brings, so the crystal may be unstable against one.", "Through its 7 O, Mo shares edges with 2 N, and corners with 2 Mo. Through its 3 O, each N shares an edge with 1 Mo.", "The strongest bonds, judged by their lengths, form chains, and the shortest contact between those is O–O at 2.75 Å.", "The MoO₃ in the mixture lies 22 meV per atom below a measured form, which is in space group Pnma (COD 9014987).", "The relaxed crystal is itself among the listed phases, one from the Materials Project, and the Materials Project or the COD lists a sample in its space group.", "No moments survive from a start with parallel spins.", "The band gap is direct, at Γ."]}, "run_times": {"relaxation_and_ground_state": ["The learned potential PET-MAD, first guess at the structure, which DFT may not use (44 atoms): 16 s on 4 vCPUs (Intel Xeon).", "r²SCAN+rVV10 single point, 2 runs (44 atoms, 18 k-points, spin-polarised): 10 to 14 s each on 16 vCPUs (AMD EPYC).", "r²SCAN+rVV10 relaxation, 4 runs (44 atoms): from 7 s (12 k-points, 3 steps) to 25 s (18 k-points, 11 steps) on 16 vCPUs (AMD EPYC), summing to 72 s.", "r²SCAN+rVV10 single point with band energies, 2 runs (44 atoms, 18 k-points): 10 s (bands at 11 k-points) and 19 s (bands at 54 k-points) on 16 vCPUs (AMD EPYC).", "Together these used 34 vCPU-minutes."]}}